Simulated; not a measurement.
{"formula": "LaPu2H8", "space_group": "Immm", "property": "band gap", "method": {"name": "HSE06, without phonons or spin–orbit coupling", "program": "dft", "known_error": "In our tests HSE06 closed several narrow gaps, of up to 0.3 eV, and an optical one of 0.75 eV. A zero can also be false where the real crystal has a lower symmetry."}, "notes": ["The remaining notes are on the crystal's structure and ground state.", "A partly filled 5f shell has several states in r²SCAN, and a calculation can end in one that is up to 0.1 eV per atom above the lowest, with another gap and another ranking of the magnetic orders. In our tests, r²SCAN's volumes for metals with moments on plutonium ran from 6% too small to 10% too large.", "The ground state's moments on plutonium are the spins alone, without the orbital moments that spin–orbit coupling brings. The real moments on plutonium, and their order, may be quite different, and in many such metals they vanish.", "DFT can miss strong correlation in the 5f bands of plutonium, so the real states at the Fermi level may be quite different.", "r²SCAN can give a metal moments that are too large, or that the real one lacks, and can choose the wrong order."], "caution": "Some of these results are doubtful; see the notes after them.", "structure": {"cell": {"a": 3.812, "b": 5.486, "c": 11.443}, "sites": [["La", "2a", 0, 0, 0], ["Pu", "4i", 0, 0, 0.3225], ["H", "4h", 0, 0.2151, 0.5], ["H", "4j", 0.5, 0, 0.1671], ["H", "8l", 0, 0.269, 0.1612]], "relaxed_in": "r²SCAN", "starting_structure": "a calculated one from the Alexandria database"}, "values": {"band_gap_eV": 0.0}, "ground_state": {"method": "r²SCAN", "program": "dft", "energy_above_hull_meV_per_atom": 4, "band_gap_eV": 0.0, "band_gap_with_spin_orbit_eV": 0.0, "magnetic_order": "antiferromagnetic"}, "notes_on_the_results": {"notes": ["HSE06's state is the lower of two that were found with the d or f orbitals filled differently, by 2 meV per atom.", "The remaining notes are on the crystal's structure and ground state.", "Spin–orbit coupling takes the ground state's density of states at the Fermi level from 0.28 to 0.39 per eV per atom."]}, "run_times": {"this_property": ["HSE06 single point with band energies, 2 runs (22 atoms, 64 k-points, bands at 4 k-points, spin-polarised): 4.3 to 8.2 min each on 16 vCPUs (AMD EPYC).", "PBEsol+U single point, 4 runs (22 atoms, 18 k-points, spin-polarised): 16 to 83 s each on 4 vCPUs (Intel Xeon), summing to 2.7 min.", "PBEsol+U search for the lowest filling of the orbitals (22 atoms, 18 k-points, spin-polarised, light settings): 2.8 min on 4 vCPUs (Intel Xeon).", "Together these used 3.7 vCPU-hours."]}}